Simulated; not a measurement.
{"material": "amorphous Zr₀.₆Al₀.₄O₁.₈ on Ge", "family": "amorphous insulators on silicon, germanium and other cubic channels", "design": {"channel": "Ge", "host": "Zr", "guest": "Al", "share": 0.4, "nitrogen": 0}, "what": "one periodic stack of amorphous Zr₀.₆Al₀.₄O₁.₈ and Ge(001), with two interfaces", "formula": "Al18Zr27Ge88O97", "method": "A stack is periodic, with two abrupt interfaces on Ge(001), and has no native oxide, interlayer, hydrogen or fixed charge. The insulator has just enough extra anions to take the electrons of the faces' cut bonds. The insulator was melted and quenched between the faces by the learned potential PET-MAD, with every mass set to 25 u, under restraints that keep the channel whole, its back bonds free of anions, the anions apart and the film unpolarised. Then r²SCAN relaxed it for up to about eight steps at one k-point, with the channel's inner planes held, and lined up the two sides by the potentials at their atoms. The insulator's edges are medians over 6 cells of the glass alone, which PET-MAD quenched and r²SCAN relaxed. They are from PBE0 with 1/ε∞ of exact exchange, in one snapshot of PET-MAD's zero-point and 300 K vibrations. The channel's edges are HSE06's at r²SCAN's lattice, with the valence edge raised as spin–orbit coupling raises r²SCAN's. The code is our DFT code, but for the channel's lattice and spin–orbit shift and the glass's ε∞, which are VASP's.", "check_against_measurements": {"summary": "This method failed its check, against internal photoemission from one group on 12 channels and photoemission from seven groups on silicon. Between channels, a change in the insulator's conduction edge over the channel's valence edge was 0.68 eV off (root mean square), where 0.5 was allowed and predicting no change gives 0.70. A change of insulator was 0.69 eV off for electrons, against 0.64, and 0.87 for holes, against 0.92. Without silica, both were about twice as far off as predicting no change. Against internal photoemission, the conduction edges of insulators other than silica lay 0.5 eV too low on silicon, on average, and 0.5 eV too high on germanium. Barriers for holes were 0.7 eV too high on average, and Al₂O₃'s and HfO₂'s on silicon 0.9 to 2.3 eV too high. Nine of the alloy channels weren't compared, SiGe among them. The channel's gap, which the barrier for electrons subtracts, is unchecked, as are the density, the permittivity and the bonds.", "properties": {}}, "caveats": ["The potential feels no long-range field, and it sets where the ions near the interface end up, and so the interface's dipole. Melting eight pairs again in r²SCAN moved their mean barriers by up to 0.7 eV, and the standard errors leave that out.", "A stack has a gap if r²SCAN gives it over 0.3 eV at its one k-point. The others are averaged in, and the mean is unsound if they are the majority.", "By our own rule, a cell is partly crystallised if its cations' strongest Bragg peak is over half a perfect crystal's. Glassy ones have 0.15 to 0.4 of it, and some lie between.", "The hybrid's gaps of these glasses can miss those of real films by about 2 eV either way. Silica's is 9.9 eV against a measured 8.9 (Afanas'ev and Stesmans, 2000)."], "this_stack": {"electron_barrier_ev": 2.59, "hole_barrier_ev": 2.873, "r2scan_gap_at_one_k_point_ev": 0.693}, "mean_of_all_stacks": {"electron_barrier_ev": 2.466, "hole_barrier_ev": 2.996, "percent_with_a_gap": 80.0}, "partly_crystallised": false, "strongest_bragg_peak_of_the_cations": 0.18, "mean_atom_of_the_channel_faces": {"bonds_to_insulator_anions": 2.0, "bonds_to_insulator_cations": 0.125, "bonds_along_the_face": 0.0, "share_with_under_four_bonds": 0.0}, "largest_force_left_ev_angstrom": 0.098, "quench_ps": 13.8, "structure_from_learned_potential": {"lattice_angstrom": [[11.361, 0.0, 0.0], [0.0, 11.361, 0.0], [0.0, 0.0, 30.203]], "sites_fractional": [["Ge", 0.0229, 0.9927, 0.4842], ["Ge", 0.2182, 0.2299, 0.4769], ["Ge", 0.9957, 0.5015, 0.4631], ["Ge", 0.203, 0.7028, 0.4707], ["Ge", 0.5135, 0.0069, 0.4542], ["Ge", 0.7254, 0.2227, 0.4651], ["Ge", 0.5202, 0.5117, 0.4748], ["Ge", 0.7364, 0.716, 0.4797], ["Ge", 0.1202, 0.367, 0.4231], ["Ge", 0.3641, 0.1335, 0.4232], ["Ge", 0.1182, 0.8644, 0.4254], ["Ge", 0.3743, 0.6215, 0.4289], ["Ge", 0.6209, 0.3762, 0.4226], ["Ge", 0.8865, 0.1112, 0.4294], ["Ge", 0.6417, 0.8606, 0.4233], ["Ge", 0.8664, 0.6274, 0.422], ["Ge", 0.9957, 0.2424, 0.3775], ["Ge", 0.2447, 0.9963, 0.3783], ["Ge", 0.9934, 0.7503, 0.3761], ["Ge", 0.2536, 0.4962, 0.3787], ["Ge", 0.4954, 0.2521, 0.3762], ["Ge", 0.7582, 0.9966, 0.3778], ["Ge", 0.4984, 0.7473, 0.3785], ["Ge", 0.748, 0.4979, 0.3761], ["Ge", 0.125, 0.125, 0.3291], ["Ge", 0.375, 0.375, 0.3291], ["Ge", 0.125, 0.625, 0.3291], ["Ge", 0.375, 0.875, 0.3291], ["Ge", 0.625, 0.125, 0.3291], ["Ge", 0.875, 0.375, 0.3291], ["Ge", 0.625, 0.625, 0.3291], ["Ge", 0.875, 0.875, 0.3291], ["Ge", 0.0, 0.0, 0.2821], ["Ge", 0.25, 0.25, 0.2821], ["Ge", 0.0, 0.5, 0.2821], ["Ge", 0.25, 0.75, 0.2821], ["Ge", 0.5, 0.0, 0.2821], ["Ge", 0.75, 0.25, 0.2821], ["Ge", 0.5, 0.5, 0.2821], ["Ge", 0.75, 0.75, 0.2821], ["Ge", 0.125, 0.375, 0.2351], ["Ge", 0.375, 0.125, 0.2351], ["Ge", 0.125, 0.875, 0.2351], ["Ge", 0.375, 0.625, 0.2351], ["Ge", 0.625, 0.375, 0.2351], ["Ge", 0.875, 0.125, 0.2351], ["Ge", 0.625, 0.875, 0.2351], ["Ge", 0.875, 0.625, 0.2351], ["Ge", 0.0, 0.25, 0.1881], ["Ge", 0.25, 0.0, 0.1881], ["Ge", 0.0, 0.75, 0.1881], ["Ge", 0.25, 0.5, 0.1881], ["Ge", 0.5, 0.25, 0.1881], ["Ge", 0.75, 0.0, 0.1881], ["Ge", 0.5, 0.75, 0.1881], ["Ge", 0.75, 0.5, 0.1881], ["Ge", 0.125, 0.125, 0.1411], ["Ge", 0.375, 0.375, 0.1411], ["Ge", 0.125, 0.625, 0.1411], ["Ge", 0.375, 0.875, 0.1411], ["Ge", 0.625, 0.125, 0.1411], ["Ge", 0.875, 0.375, 0.1411], ["Ge", 0.625, 0.625, 0.1411], ["Ge", 0.875, 0.875, 0.1411], ["Ge", 0.0014, 0.0007, 0.0951], ["Ge", 0.2535, 0.2543, 0.0948], ["Ge", 0.9971, 0.5055, 0.0931], ["Ge", 0.2539, 0.7487, 0.0915], ["Ge", 0.5051, 0.9978, 0.0934], ["Ge", 0.7533, 0.2532, 0.0912], ["Ge", 0.5048, 0.5017, 0.0911], ["Ge", 0.7465, 0.7554, 0.0949], ["Ge", 0.1376, 0.3917, 0.0494], ["Ge", 0.4, 0.1446, 0.0504], ["Ge", 0.13, 0.8833, 0.0476], ["Ge", 0.3864, 0.634, 0.0426], ["Ge", 0.6464, 0.3908, 0.0416], ["Ge", 0.8887, 0.1314, 0.0471], ["Ge", 0.6397, 0.8882, 0.0449], ["Ge", 0.8756, 0.6409, 0.0483], ["Ge", 0.038, 0.2454, 0.0053], ["Ge", 0.2509, 0.035, 0.012], ["Ge", 0.9753, 0.7924, 0.0042], ["Ge", 0.2753, 0.4913, 0.9976], ["Ge", 0.5004, 0.2875, 0.9973], ["Ge", 0.7743, 0.0105, 0.9963], ["Ge", 0.5394, 0.7405, 0.999], ["Ge", 0.7577, 0.537, 0.9915], ["O", 0.1227, 0.3407, 0.8787], ["Zr", 0.3371, 0.1232, 0.6589], ["Zr", 0.6874, 0.5198, 0.6312], ["O", 0.2444, 0.2659, 0.5337], ["O", 0.8045, 0.4343, 0.5872], ["Zr", 0.7054, 0.1573, 0.8882], ["Al", 0.7752, 0.3794, 0.8331], ["Al", 0.4456, 0.2975, 0.8941], ["O", 0.2328, 0.2976, 0.6647], ["O", 0.467, 0.8433, 0.7479], ["O", 0.6714, 0.827, 0.6997], ["O", 0.918, 0.4485, 0.8387], ["O", 0.7171, 0.0073, 0.7596], ["O", 0.1024, 0.5916, 0.4904], ["O", 0.2249, 0.691, 0.8665], ["Zr", 0.0274, 0.8061, 0.7504], ["O", 0.0489, 0.1301, 0.8134], ["Al", 0.9011, 0.5657, 0.7948], ["Zr", 0.5488, 0.6843, 0.7084], ["O", 0.3283, 0.1166, 0.728], ["O", 0.6472, 0.2333, 0.7317], ["O", 0.5848, 0.0065, 0.8737], ["Al", 0.1757, 0.8132, 0.5717], ["O", 0.8524, 0.7092, 0.7542], ["Zr", 0.8364, 0.7305, 0.6806], ["Zr", 0.2199, 0.5032, 0.8759], ["O", 0.0066, 0.7064, 0.9579], ["O", 0.5881, 0.5989, 0.7647], ["O", 0.5038, 0.0711, 0.6447], ["Zr", 0.5161, 0.5272, 0.8216], ["O", 0.3925, 0.4326, 0.8707], ["O", 0.2174, 0.7807, 0.5185], ["Zr", 0.5876, 0.8318, 0.8804], ["O", 0.8425, 0.6707, 0.8361], ["O", 0.6063, 0.6931, 0.6378], ["Zr", 0.991, 0.9884, 0.8576], ["O", 0.108, 0.9817, 0.7442], ["O", 0.1631, 0.5087, 0.6937], ["O", 0.8072, 0.755, 0.5283], ["O", 0.4457, 0.9021, 0.4874], ["O", 0.3518, 0.6093, 0.7954], ["Al", 0.1149, 0.3514, 0.6972], ["Zr", 0.663, 0.433, 0.7317], ["Zr", 0.2109, 0.5668, 0.7581], ["O", 0.9828, 0.3165, 0.9597], ["O", 0.3195, 0.4051, 0.7404], ["O", 0.8946, 0.5871, 0.6395], ["O", 0.5393, 0.2161, 0.8598], ["O", 0.2291, 0.7819, 0.9487], ["O", 0.2832, 0.96, 0.672], ["O", 0.5117, 0.0709, 0.7855], ["Zr", 0.88, 0.6919, 0.9014], ["O", 0.0983, 0.2637, 0.7466], ["O", 0.0308, 0.7727, 0.5898], ["O", 0.7166, 0.0441, 0.6701], ["O", 0.5318, 0.3831, 0.7783], ["O", 0.633, 0.6274, 0.9787], ["O", 0.9659, 0.9449, 0.5346], ["O", 0.0832, 0.4957, 0.6015], ["Zr", 0.0917, 0.6423, 0.6363], ["O", 0.4573, 0.2721, 0.686], ["Zr", 0.1643, 0.2742, 0.8148], ["O", 0.4913, 0.8098, 0.9489], ["O", 0.3277, 0.2137, 0.8096], ["Al", 0.0326, 0.1184, 0.7545], ["O", 0.0472, 0.574, 0.8955], ["O", 0.4141, 0.0913, 0.5447], ["O", 0.9914, 0.3093, 0.5728], ["O", 0.7447, 0.2542, 0.5227], ["Zr", 0.4238, 0.069, 0.8457], ["O", 0.7141, 0.165, 0.6008], ["O", 0.8796, 0.9005, 0.9798], ["O", 0.4916, 0.7025, 0.8505], ["O", 0.3345, 0.1832, 0.8976], ["O", 0.9078, 0.8905, 0.7064], ["O", 0.2556, 0.9459, 0.5709], ["Zr", 0.6324, 0.9059, 0.6336], ["Zr", 0.9549, 0.4067, 0.9037], ["Zr", 0.4328, 0.9004, 0.5536], ["O", 0.1804, 0.4518, 0.8095], ["O", 0.222, 0.154, 0.6052], ["Zr", 0.5943, 0.1461, 0.5552], ["O", 0.715, 0.0907, 0.9529], ["O", 0.3223, 0.4336, 0.6046], ["Zr", 0.6299, 0.2046, 0.6558], ["O", 0.4576, 0.4213, 0.5152], ["O", 0.3797, 0.6356, 0.6826], ["O", 0.5196, 0.2763, 0.5931], ["O", 0.7355, 0.7837, 0.9085], ["Al", 0.7478, 0.1601, 0.7673], ["O", 0.3123, 0.0045, 0.9577], ["O", 0.7132, 0.3689, 0.6671], ["O", 0.1212, 0.047, 0.8947], ["O", 0.6331, 0.6057, 0.4964], ["O", 0.7254, 0.5918, 0.6962], ["O", 0.659, 0.8414, 0.8129], ["O", 0.5375, 0.4945, 0.6859], ["Al", 0.1217, 0.7251, 0.9139], ["O", 0.044, 0.6179, 0.7767], ["O", 0.8415, 0.0494, 0.875], ["O", 0.4623, 0.8486, 0.622], ["Al", 0.5852, 0.9313, 0.7704], ["Zr", 0.1624, 0.3257, 0.5967], ["O", 0.0273, 0.7188, 0.691], ["Al", 0.223, 0.1132, 0.9268], ["O", 0.9016, 0.4189, 0.4961], ["Al", 0.4522, 0.4039, 0.5725], ["O", 0.3158, 0.952, 0.8067], ["O", 0.6043, 0.9635, 0.5678], ["Zr", 0.2895, 0.9388, 0.7361], ["O", 0.8038, 0.3112, 0.8918], ["Al", 0.9409, 0.4342, 0.6182], ["Al", 0.8604, 0.3448, 0.5438], ["O", 0.5371, 0.5189, 0.5951], ["Zr", 0.335, 0.774, 0.824], ["O", 0.8346, 0.5341, 0.9389], ["Al", 0.8032, 0.7916, 0.8008], ["O", 0.9313, 0.8851, 0.8027], ["O", 0.8039, 0.8358, 0.6181], ["O", 0.1589, 0.1489, 0.9816], ["O", 0.2409, 0.7133, 0.6112], ["O", 0.7985, 0.4549, 0.7735], ["Zr", 0.4505, 0.2355, 0.7548], ["O", 0.6115, 0.1142, 0.4837], ["O", 0.7533, 0.2288, 0.8175], ["Zr", 0.4311, 0.6729, 0.6107], ["O", 0.3901, 0.8954, 0.8797], ["O", 0.8849, 0.1278, 0.737], ["O", 0.6576, 0.473, 0.8495], ["Al", 0.8089, 0.0014, 0.7122], ["O", 0.2398, 0.5141, 0.9424], ["O", 0.0028, 0.3437, 0.6591], ["Al", 0.3478, 0.8629, 0.9347], ["O", 0.15, 0.0904, 0.5018], ["O", 0.537, 0.2813, 0.9414], ["O", 0.3634, 0.3622, 0.9943], ["O", 0.0104, 0.8166, 0.8858], ["Zr", 0.363, 0.4401, 0.6783], ["Al", 0.8939, 0.8302, 0.5673], ["O", 0.4361, 0.7227, 0.5501], ["O", 0.2135, 0.7704, 0.761], ["Al", 0.2582, 0.097, 0.5526]]}, "structure_after_r2scan": {"lattice_angstrom": [[11.361, 0.0, 0.0], [0.0, 11.361, 0.0], [0.0, 0.0, 30.203]], "sites_fractional": [["Ge", 0.0196, 0.9856, 0.4824], ["Ge", 0.2155, 0.2245, 0.4735], ["Ge", 0.9973, 0.493, 0.463], ["Ge", 0.2002, 0.6996, 0.4696], ["Ge", 0.5107, 0.0015, 0.4547], ["Ge", 0.7244, 0.2184, 0.4654], ["Ge", 0.5191, 0.5075, 0.4728], ["Ge", 0.7326, 0.7156, 0.4772], ["Ge", 0.1179, 0.3623, 0.4209], ["Ge", 0.3644, 0.1281, 0.4231], ["Ge", 0.1165, 0.8583, 0.4239], ["Ge", 0.3738, 0.6199, 0.4296], ["Ge", 0.6219, 0.3716, 0.4226], ["Ge", 0.8852, 0.1096, 0.4297], ["Ge", 0.639, 0.8613, 0.4219], ["Ge", 0.8672, 0.6217, 0.423], ["Ge", 0.9925, 0.2393, 0.376], ["Ge", 0.2426, 0.9943, 0.3775], ["Ge", 0.9899, 0.7463, 0.375], ["Ge", 0.2529, 0.4957, 0.3782], ["Ge", 0.4943, 0.2495, 0.3758], ["Ge", 0.7571, 0.996, 0.377], ["Ge", 0.4965, 0.7457, 0.378], ["Ge", 0.7473, 0.4957, 0.3756], ["Ge", 0.125, 0.125, 0.3291], ["Ge", 0.375, 0.375, 0.3291], ["Ge", 0.125, 0.625, 0.3291], ["Ge", 0.375, 0.875, 0.3291], ["Ge", 0.625, 0.125, 0.3291], ["Ge", 0.875, 0.375, 0.3291], ["Ge", 0.625, 0.625, 0.3291], ["Ge", 0.875, 0.875, 0.3291], ["Ge", 0.0, 0.0, 0.2821], ["Ge", 0.25, 0.25, 0.2821], ["Ge", 0.0, 0.5, 0.2821], ["Ge", 0.25, 0.75, 0.2821], ["Ge", 0.5, 0.0, 0.2821], ["Ge", 0.75, 0.25, 0.2821], ["Ge", 0.5, 0.5, 0.2821], ["Ge", 0.75, 0.75, 0.2821], ["Ge", 0.125, 0.375, 0.2351], ["Ge", 0.375, 0.125, 0.2351], ["Ge", 0.125, 0.875, 0.2351], ["Ge", 0.375, 0.625, 0.2351], ["Ge", 0.625, 0.375, 0.2351], ["Ge", 0.875, 0.125, 0.2351], ["Ge", 0.625, 0.875, 0.2351], ["Ge", 0.875, 0.625, 0.2351], ["Ge", 0.0, 0.25, 0.1881], ["Ge", 0.25, 0.0, 0.1881], ["Ge", 0.0, 0.75, 0.1881], ["Ge", 0.25, 0.5, 0.1881], ["Ge", 0.5, 0.25, 0.1881], ["Ge", 0.75, 0.0, 0.1881], ["Ge", 0.5, 0.75, 0.1881], ["Ge", 0.75, 0.5, 0.1881], ["Ge", 0.125, 0.125, 0.1411], ["Ge", 0.375, 0.375, 0.1411], ["Ge", 0.125, 0.625, 0.1411], ["Ge", 0.375, 0.875, 0.1411], ["Ge", 0.625, 0.125, 0.1411], ["Ge", 0.875, 0.375, 0.1411], ["Ge", 0.625, 0.625, 0.1411], ["Ge", 0.875, 0.875, 0.1411], ["Ge", 0.9995, 0.001, 0.0954], ["Ge", 0.2521, 0.2554, 0.0947], ["Ge", 0.9979, 0.5044, 0.0932], ["Ge", 0.2514, 0.7488, 0.0919], ["Ge", 0.502, 0.0006, 0.0933], ["Ge", 0.7509, 0.2532, 0.0918], ["Ge", 0.5024, 0.5017, 0.0911], ["Ge", 0.7441, 0.7553, 0.0952], ["Ge", 0.1344, 0.3875, 0.0476], ["Ge", 0.3926, 0.1434, 0.0484], ["Ge", 0.1238, 0.8798, 0.0472], ["Ge", 0.3782, 0.6286, 0.042], ["Ge", 0.6386, 0.3865, 0.0409], ["Ge", 0.8811, 0.1272, 0.0471], ["Ge", 0.6321, 0.8851, 0.0447], ["Ge", 0.8715, 0.6374, 0.0488], ["Ge", 0.027, 0.2432, 0.0057], ["Ge", 0.2411, 0.0335, 0.0124], ["Ge", 0.9675, 0.7889, 0.0045], ["Ge", 0.2713, 0.4848, 0.995], ["Ge", 0.4934, 0.2836, 0.9951], ["Ge", 0.7674, 0.0033, 0.9969], ["Ge", 0.5287, 0.7384, 0.9996], ["Ge", 0.7465, 0.5383, 0.9931], ["O", 0.106, 0.3384, 0.8793], ["Zr", 0.3205, 0.1173, 0.6582], ["Zr", 0.6756, 0.517, 0.6308], ["O", 0.2354, 0.2648, 0.5303], ["O", 0.7965, 0.4306, 0.5883], ["Zr", 0.6833, 0.1558, 0.8909], ["Al", 0.7569, 0.3741, 0.8339], ["Al", 0.4302, 0.2942, 0.896], ["O", 0.2031, 0.2972, 0.662], ["O", 0.4512, 0.8402, 0.7465], ["O", 0.6585, 0.8211, 0.6984], ["O", 0.9002, 0.4426, 0.8389], ["O", 0.6958, 0.0032, 0.7591], ["O", 0.1117, 0.5776, 0.4884], ["O", 0.2073, 0.6858, 0.8676], ["Zr", 0.0085, 0.8046, 0.7516], ["O", 0.0267, 0.1247, 0.8137], ["Al", 0.8823, 0.5619, 0.7965], ["Zr", 0.5312, 0.6804, 0.7082], ["O", 0.3126, 0.1112, 0.7275], ["O", 0.6266, 0.2297, 0.731], ["O", 0.5663, 0.0041, 0.8748], ["Al", 0.1652, 0.8092, 0.5707], ["O", 0.8342, 0.7078, 0.7549], ["Zr", 0.82, 0.7263, 0.6819], ["Zr", 0.2036, 0.4981, 0.8756], ["O", 0.9936, 0.6989, 0.9587], ["O", 0.5701, 0.597, 0.765], ["O", 0.4845, 0.0692, 0.6412], ["Zr", 0.5001, 0.5236, 0.8222], ["O", 0.3759, 0.4286, 0.8721], ["O", 0.1815, 0.7892, 0.5147], ["Zr", 0.5708, 0.8293, 0.8816], ["O", 0.8247, 0.6677, 0.8371], ["O", 0.5913, 0.6878, 0.638], ["Zr", 0.9711, 0.9866, 0.8593], ["O", 0.0901, 0.9779, 0.7447], ["O", 0.1518, 0.5039, 0.6969], ["O", 0.8, 0.7551, 0.5264], ["O", 0.446, 0.8922, 0.4871], ["O", 0.3331, 0.6034, 0.7969], ["Al", 0.0896, 0.3489, 0.6982], ["Zr", 0.6461, 0.4298, 0.7316], ["Zr", 0.1895, 0.5664, 0.7599], ["O", 0.9701, 0.3101, 0.9593], ["O", 0.3097, 0.3913, 0.7403], ["O", 0.8797, 0.5908, 0.6381], ["O", 0.5199, 0.2146, 0.8593], ["O", 0.2134, 0.7806, 0.9491], ["O", 0.2672, 0.9543, 0.6719], ["O", 0.4922, 0.0674, 0.7864], ["Zr", 0.865, 0.6913, 0.9025], ["O", 0.0828, 0.2562, 0.7472], ["O", 0.0184, 0.7737, 0.5894], ["O", 0.6965, 0.0388, 0.6702], ["O", 0.5169, 0.3805, 0.779], ["O", 0.6238, 0.6281, 0.9784], ["O", 0.953, 0.9466, 0.5324], ["O", 0.0741, 0.4856, 0.6085], ["Zr", 0.0731, 0.6426, 0.6365], ["O", 0.4352, 0.2676, 0.6836], ["Zr", 0.1431, 0.2675, 0.8158], ["O", 0.4772, 0.8062, 0.9493], ["O", 0.3059, 0.2088, 0.8097], ["Al", 0.0123, 0.1136, 0.755], ["O", 0.0286, 0.5693, 0.8946], ["O", 0.406, 0.0861, 0.5405], ["O", 0.983, 0.3046, 0.5784], ["O", 0.7416, 0.2508, 0.523], ["Zr", 0.4065, 0.0673, 0.8461], ["O", 0.7014, 0.1642, 0.6018], ["O", 0.8726, 0.8948, 0.9788], ["O", 0.4749, 0.6993, 0.8513], ["O", 0.3191, 0.1807, 0.8987], ["O", 0.8908, 0.8874, 0.7065], ["O", 0.2476, 0.9413, 0.5695], ["Zr", 0.6223, 0.9007, 0.633], ["Zr", 0.937, 0.4038, 0.9046], ["Zr", 0.4256, 0.899, 0.5533], ["O", 0.1632, 0.4453, 0.8092], ["O", 0.2171, 0.1525, 0.6021], ["Zr", 0.5874, 0.1438, 0.5547], ["O", 0.7027, 0.083, 0.9544], ["O", 0.3152, 0.4312, 0.6028], ["Zr", 0.6103, 0.2009, 0.656], ["O", 0.4547, 0.4181, 0.5133], ["O", 0.3628, 0.6337, 0.6802], ["O", 0.5077, 0.2732, 0.5908], ["O", 0.72, 0.7826, 0.9087], ["Al", 0.7262, 0.1561, 0.7675], ["O", 0.2987, 0.002, 0.9577], ["O", 0.6885, 0.3658, 0.6657], ["O", 0.1044, 0.0472, 0.8949], ["O", 0.6288, 0.6057, 0.4937], ["O", 0.7102, 0.5853, 0.6961], ["O", 0.64, 0.8387, 0.8135], ["O", 0.5167, 0.4919, 0.6876], ["Al", 0.107, 0.7173, 0.9154], ["O", 0.0245, 0.6156, 0.7784], ["O", 0.8221, 0.0478, 0.8761], ["O", 0.4517, 0.8433, 0.62], ["Al", 0.5646, 0.9294, 0.7717], ["Zr", 0.1614, 0.3243, 0.5925], ["O", 0.0124, 0.7151, 0.6923], ["Al", 0.2075, 0.1101, 0.9274], ["O", 0.9084, 0.411, 0.4984], ["Al", 0.4458, 0.4027, 0.5708], ["O", 0.3, 0.9453, 0.8069], ["O", 0.5963, 0.962, 0.5675], ["Zr", 0.2722, 0.9356, 0.7364], ["O", 0.7862, 0.3076, 0.8923], ["Al", 0.9284, 0.4268, 0.6226], ["Al", 0.8562, 0.3409, 0.5458], ["O", 0.5278, 0.5191, 0.5929], ["Zr", 0.3176, 0.7697, 0.8256], ["O", 0.8205, 0.531, 0.9402], ["Al", 0.7842, 0.7882, 0.802], ["O", 0.9121, 0.8825, 0.8039], ["O", 0.7901, 0.8348, 0.6165], ["O", 0.1472, 0.1461, 0.9823], ["O", 0.2241, 0.7057, 0.6095], ["O", 0.7797, 0.4538, 0.7741], ["Zr", 0.4268, 0.2386, 0.7544], ["O", 0.6084, 0.1118, 0.4832], ["O", 0.7331, 0.2256, 0.8175], ["Zr", 0.4157, 0.6685, 0.6098], ["O", 0.3727, 0.8913, 0.8803], ["O", 0.8645, 0.1226, 0.7375], ["O", 0.641, 0.4699, 0.8503], ["Al", 0.7894, 0.9965, 0.7125], ["O", 0.219, 0.5207, 0.9425], ["O", 0.9572, 0.3571, 0.672], ["Al", 0.3333, 0.86, 0.9353], ["O", 0.1475, 0.085, 0.4987], ["O", 0.5362, 0.2636, 0.9395], ["O", 0.3663, 0.3666, 0.9792], ["O", 0.9945, 0.8132, 0.887], ["Zr", 0.3427, 0.4371, 0.6786], ["Al", 0.883, 0.8313, 0.5663], ["O", 0.4052, 0.7217, 0.5491], ["O", 0.1949, 0.7658, 0.7621], ["Al", 0.2513, 0.0915, 0.55]]}, "definitions": "The barrier for holes is the channel's valence edge less the insulator's, and that for electrons is the insulator's conduction edge less the channel's. By our own rule, the glass's valence edge passes over one filled level for every 20 anions, which in oxides usually puts it 0.2 to 0.7 eV under the highest, and with nitrogen can put it further. Its conduction edge passes over up to as many empty levels that are spread over fewer than ten atoms.", "run_times": ["r²SCAN and HSE06 on the channel's crystal in our DFT code (8 atoms): 44 s on 16 vCPUs (Intel Xeon).", "melt, quench and vibrations of the glass with PET-MAD, 6 runs (112 atoms): 2,454 to 3,212 s each on 4 vCPUs (AMD EPYC).", "r²SCAN relaxation of the glass in our DFT code, 6 runs (112 atoms): 98 to 473 s each on 16 vCPUs (AMD EPYC, Intel Xeon).", "levels of the glass in our DFT code, once with HSE06 and twice with dielectric-dependent PBE0, 6 runs (112 atoms): 279 to 484 s each on 16 vCPUs (AMD EPYC, Intel Xeon).", "melt and quench of the insulator on the channel with PET-MAD, 10 runs (230 atoms): 677 to 2,663 s each on 16 vCPUs (AMD EPYC, Intel Xeon).", "r²SCAN relaxation of the stack in our DFT code, 10 runs (230 atoms): 258 to 443 s each on 16 vCPUs (AMD EPYC, Intel Xeon)."]}